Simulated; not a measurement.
{"material": "amorphous Si₀.₆Er₀.₄O₁.₈ on monolayer MoS₂", "family": "amorphous insulators on monolayer channels", "design": {"channel": "MoS2", "host": "Si", "guest": "Er", "share": 0.4, "nitrogen": 0}, "what": "one cell of amorphous Si₀.₆Er₀.₄O₁.₈", "formula": "Er16O72Si24", "method": "Quenched from the melt with the learned potential PET-MAD, which also gave the vibrations, and relaxed with its cell in r²SCAN (our DFT code). The gap with vibrations is from one snapshot, so its difference from the gap at rest is noisy. A gap is at Γ. It passes over one filled level for every 20 anions, and up to as many empty ones that are spread over fewer than ten atoms. The optical permittivity is from r²SCAN in VASP.", "check_against_measurements": {"summary": "This method failed its check, against 20 barriers for holes by photoemission on MoS₂ and WS₂ of one or more layers. A change of insulator was 1.31 eV off (root mean square), where 0.5 was allowed and predicting no change gives 1.28. The values were 1.0 eV off, and the worst, one each of TiO₂ and ZnO, 2.5 eV. Three changes of channel on silica were 0.95 eV off, against 0.57. Six conduction edges by internal photoemission were from 0.4 eV too low to 1.4 eV too high. These figures are from before hydrogen was tethered to the anions in the melt. The channel's gap, which the barrier for electrons subtracts, is unchecked, as are the density, the permittivity and the bonds.", "properties": {}}, "known_limit": "Where our DFT code holds a lanthanide's 4f shell in the core, it uses pslibrary's PAW files with an added f projector. That projector was set by agreement with VASP, so a repeat in VASP isn't wholly independent.", "caveats": ["The learned potential treated Er as Y. DFT has Er with its 4f shell in the core, so the edges leave out any 4f levels.", "By our own rule, a cell is partly crystallised if its cations' strongest Bragg peak is over half a perfect crystal's. Glassy ones have 0.15 to 0.4 of it, and some lie between.", "The hybrid's gaps of these glasses can miss those of real films by about 2 eV either way. Silica's is 9.9 eV against a measured 8.9 (Afanas'ev and Stesmans, 2000)."], "quench_ps": 13.8, "partly_crystallised": false, "density_g_cm3": 4.694, "optical_permittivity_zz": 2.722, "gap_ev": {"r2scan": 4.862, "hse06": 5.906, "dielectric_dependent_pbe0": 7.78, "dielectric_dependent_pbe0_with_vibrations": 7.383}, "cations": {"Er": {"anions_around": 6.688, "median_bond_angstrom": 2.297}, "Si": {"anions_around": 4.042, "median_bond_angstrom": 1.626}}, "largest_force_left_ev_angstrom": 0.048, "structure_from_learned_potential": {"lattice_angstrom": [[11.703, 0.0, 0.0], [0.0, 11.703, 0.0], [0.0, 0.0, 11.703]], "sites_fractional": [["O", 0.0428, 0.3031, 0.2534], ["O", 0.3607, 0.3856, 0.7996], ["O", 0.9308, 0.571, 0.5901], ["O", 0.5951, 0.4281, 0.1804], ["Si", 0.7185, 0.7787, 0.9918], ["Si", 0.8024, 0.2244, 0.6616], ["Er", 0.7251, 0.0508, 0.8415], ["Si", 0.4221, 0.6517, 0.3494], ["O", 0.1661, 0.8455, 0.113], ["O", 0.7356, 0.8022, 0.1302], ["O", 0.3894, 0.8658, 0.7612], ["Si", 0.934, 0.9042, 0.9657], ["O", 0.4833, 0.0074, 0.8776], ["O", 0.7852, 0.7266, 0.6804], ["O", 0.2585, 0.6633, 0.0287], ["Si", 0.8917, 0.6426, 0.7022], ["Er", 0.5646, 0.2186, 0.5231], ["O", 0.9855, 0.0967, 0.226], ["O", 0.2629, 0.0406, 0.2787], ["Er", 0.7208, 0.2897, 0.0848], ["O", 0.2744, 0.2588, 0.3069], ["Er", 0.2313, 0.3415, 0.9369], ["O", 0.6619, 0.2042, 0.9327], ["Si", 0.6056, 0.4901, 0.667], ["O", 0.3888, 0.2008, 0.9443], ["O", 0.3938, 0.5968, 0.8686], ["Si", 0.1863, 0.5694, 0.2759], ["O", 0.4334, 0.794, 0.971], ["O", 0.5881, 0.8065, 0.5564], ["O", 0.1268, 0.0418, 0.6582], ["O", 0.5644, 0.3502, 0.3968], ["O", 0.8812, 0.0286, 0.9359], ["O", 0.7798, 0.2346, 0.5205], ["Er", 0.1283, 0.6058, 0.5751], ["O", 0.1923, 0.7721, 0.568], ["O", 0.0832, 0.4867, 0.8812], ["O", 0.4802, 0.5537, 0.6788], ["O", 0.2142, 0.1395, 0.4889], ["O", 0.267, 0.5714, 0.69], ["Si", 0.3635, 0.0631, 0.9322], ["Si", 0.0216, 0.6099, 0.8685], ["Si", 0.1756, 0.3151, 0.2197], ["O", 0.3747, 0.6524, 0.4762], ["Si", 0.9473, 0.225, 0.1858], ["O", 0.447, 0.1538, 0.6668], ["O", 0.4659, 0.5989, 0.0817], ["O", 0.6759, 0.1777, 0.7006], ["O", 0.6314, 0.8746, 0.9381], ["Si", 0.1397, 0.7149, 0.0776], ["O", 0.6487, 0.0678, 0.3788], ["Si", 0.3888, 0.6635, 0.9866], ["Er", 0.5234, 0.2557, 0.8077], ["Si", 0.4996, 0.464, 0.0839], ["O", 0.0425, 0.6857, 0.9815], ["O", 0.9818, 0.1232, 0.4917], ["O", 0.824, 0.2412, 0.2511], ["O", 0.0536, 0.9047, 0.9047], ["Si", 0.295, 0.1351, 0.3761], ["Er", 0.842, 0.1024, 0.3775], ["O", 0.7096, 0.9377, 0.6962], ["Si", 0.6107, 0.4561, 0.3233], ["Si", 0.2225, 0.8552, 0.4641], ["O", 0.0891, 0.254, 0.8669], ["Er", 0.0519, 0.0749, 0.8268], ["O", 0.9331, 0.8969, 0.1089], ["O", 0.1335, 0.5555, 0.4005], ["O", 0.567, 0.3597, 0.6551], ["Si", 0.0985, 0.0687, 0.5272], ["O", 0.2217, 0.8214, 0.3319], ["O", 0.394, 0.3789, 0.0826], ["O", 0.6848, 0.6461, 0.9721], ["Si", 0.8151, 0.9015, 0.1879], ["Er", 0.3227, 0.0253, 0.677], ["O", 0.5809, 0.1822, 0.1778], ["O", 0.0273, 0.6847, 0.7454], ["Er", 0.346, 0.8818, 0.1881], ["O", 0.7449, 0.476, 0.3407], ["O", 0.7369, 0.019, 0.1806], ["O", 0.1973, 0.4488, 0.2076], ["Si", 0.6889, 0.5159, 0.9229], ["Er", 0.5151, 0.9225, 0.4217], ["Si", 0.3701, 0.5148, 0.7587], ["Er", 0.3918, 0.1957, 0.1424], ["Er", 0.4093, 0.7304, 0.633], ["Er", 0.817, 0.4379, 0.502], ["O", 0.8872, 0.5727, 0.8282], ["O", 0.1036, 0.6475, 0.1932], ["O", 0.459, 0.7816, 0.3116], ["O", 0.8864, 0.1445, 0.7394], ["Er", 0.9322, 0.3551, 0.8688], ["O", 0.4262, 0.121, 0.4146], ["O", 0.3449, 0.9107, 0.5117], ["Si", 0.6165, 0.0648, 0.2391], ["O", 0.7887, 0.4356, 0.9734], ["O", 0.8726, 0.9055, 0.3132], ["O", 0.3166, 0.6167, 0.2655], ["O", 0.8443, 0.3541, 0.6928], ["Er", 0.0706, 0.9341, 0.2545], ["O", 0.3509, 0.0239, 0.0626], ["O", 0.5718, 0.7698, 0.7682], ["O", 0.6816, 0.5348, 0.5658], ["O", 0.8408, 0.8052, 0.9301], ["Si", 0.6698, 0.8112, 0.672], ["O", 0.5306, 0.5689, 0.3332], ["O", 0.5115, 0.9767, 0.234], ["Si", 0.4992, 0.8614, 0.8597], ["O", 0.1122, 0.9476, 0.4553], ["O", 0.2045, 0.2516, 0.101], ["O", 0.574, 0.4426, 0.9662], ["O", 0.9179, 0.2616, 0.0555], ["O", 0.6711, 0.5135, 0.7873], ["O", 0.2544, 0.0523, 0.8504]]}, "structure_after_r2scan": {"lattice_angstrom": [[11.413, 0.066, -0.357], [0.066, 11.809, 0.147], [-0.357, 0.147, 11.832]], "sites_fractional": [["O", 0.0454, 0.313, 0.2455], ["O", 0.3677, 0.3915, 0.8244], ["O", 0.9219, 0.5706, 0.5879], ["O", 0.5958, 0.4235, 0.1873], ["Si", 0.7305, 0.7727, 0.9933], ["Si", 0.7972, 0.2274, 0.6648], ["Er", 0.7177, 0.0563, 0.8398], ["Si", 0.4368, 0.6591, 0.3485], ["O", 0.1416, 0.8502, 0.128], ["O", 0.7391, 0.7995, 0.1298], ["O", 0.4068, 0.8717, 0.7422], ["Si", 0.9384, 0.908, 0.9712], ["O", 0.489, 0.9989, 0.8811], ["O", 0.8056, 0.7444, 0.671], ["O", 0.2832, 0.7253, 0.0509], ["Si", 0.9002, 0.6447, 0.6989], ["Er", 0.5524, 0.2353, 0.5376], ["O", 0.9889, 0.1045, 0.2409], ["O", 0.2635, 0.0367, 0.2812], ["Er", 0.7166, 0.29, 0.0781], ["O", 0.2796, 0.2508, 0.3101], ["Er", 0.2327, 0.3323, 0.9391], ["O", 0.6609, 0.2059, 0.9288], ["Si", 0.5812, 0.5021, 0.6818], ["O", 0.3846, 0.1878, 0.9442], ["O", 0.3156, 0.5999, 0.8715], ["Si", 0.1958, 0.5695, 0.2733], ["O", 0.4584, 0.7678, 0.9369], ["O", 0.5984, 0.8231, 0.5477], ["O", 0.1268, 0.0347, 0.6573], ["O", 0.5697, 0.3661, 0.4108], ["O", 0.8791, 0.0257, 0.9261], ["O", 0.7695, 0.2404, 0.5253], ["Er", 0.1197, 0.5998, 0.5616], ["O", 0.2101, 0.7552, 0.5647], ["O", 0.0825, 0.47, 0.8908], ["O", 0.4567, 0.5707, 0.7094], ["O", 0.2157, 0.126, 0.4877], ["O", 0.2339, 0.514, 0.6755], ["Si", 0.3653, 0.0507, 0.9275], ["Si", 0.0333, 0.5982, 0.865], ["Si", 0.1822, 0.3175, 0.2206], ["O", 0.405, 0.6465, 0.4761], ["Si", 0.9486, 0.2276, 0.1868], ["O", 0.4367, 0.1649, 0.6737], ["O", 0.4521, 0.581, 0.0648], ["O", 0.6662, 0.1888, 0.7011], ["O", 0.6477, 0.8708, 0.9267], ["Si", 0.1432, 0.7249, 0.0777], ["O", 0.654, 0.0618, 0.3646], ["Si", 0.3797, 0.6654, 0.9764], ["Er", 0.5133, 0.2615, 0.8111], ["Si", 0.4969, 0.4515, 0.0835], ["O", 0.0694, 0.6797, 0.967], ["O", 0.9779, 0.1223, 0.4929], ["O", 0.8216, 0.2456, 0.2438], ["O", 0.0615, 0.909, 0.9178], ["Si", 0.2969, 0.1282, 0.3789], ["Er", 0.8377, 0.1152, 0.3747], ["O", 0.714, 0.9498, 0.6958], ["Si", 0.6163, 0.4605, 0.3236], ["Si", 0.2248, 0.8484, 0.4663], ["O", 0.0901, 0.2388, 0.8713], ["Er", 0.055, 0.0675, 0.8212], ["O", 0.9276, 0.9151, 0.1117], ["O", 0.1406, 0.5602, 0.3931], ["O", 0.5421, 0.3743, 0.6602], ["Si", 0.0964, 0.0603, 0.5263], ["O", 0.2162, 0.8205, 0.3352], ["O", 0.3964, 0.3601, 0.0787], ["O", 0.692, 0.642, 0.9775], ["Si", 0.8093, 0.9068, 0.1846], ["Er", 0.3252, 0.0267, 0.6701], ["O", 0.5755, 0.187, 0.1689], ["O", 0.0435, 0.6702, 0.7402], ["Er", 0.3319, 0.8766, 0.1907], ["O", 0.7532, 0.4787, 0.3536], ["O", 0.7213, 0.017, 0.1627], ["O", 0.2191, 0.4467, 0.2184], ["Si", 0.6932, 0.5136, 0.9314], ["Er", 0.5152, 0.9365, 0.4158], ["Si", 0.3405, 0.5141, 0.7667], ["Er", 0.383, 0.1743, 0.138], ["Er", 0.435, 0.7424, 0.6181], ["Er", 0.7868, 0.4484, 0.5257], ["O", 0.8906, 0.5783, 0.824], ["O", 0.1108, 0.6374, 0.1776], ["O", 0.4635, 0.7923, 0.3137], ["O", 0.8847, 0.1442, 0.7407], ["Er", 0.9328, 0.3412, 0.8768], ["O", 0.4319, 0.1173, 0.4292], ["O", 0.3496, 0.9083, 0.5102], ["Si", 0.6104, 0.0667, 0.2285], ["O", 0.801, 0.4334, 0.9766], ["O", 0.8685, 0.9156, 0.3112], ["O", 0.3231, 0.6282, 0.2659], ["O", 0.8372, 0.3548, 0.702], ["Er", 0.0617, 0.937, 0.2632], ["O", 0.3417, 0.0083, 0.0541], ["O", 0.5916, 0.77, 0.7545], ["O", 0.6537, 0.5545, 0.5841], ["O", 0.8582, 0.7957, 0.9444], ["Si", 0.6846, 0.8237, 0.6651], ["O", 0.5451, 0.5802, 0.3182], ["O", 0.4918, 0.9939, 0.2289], ["Si", 0.5148, 0.8563, 0.8463], ["O", 0.108, 0.9387, 0.4605], ["O", 0.2026, 0.2535, 0.104], ["O", 0.5838, 0.434, 0.9783], ["O", 0.9142, 0.2514, 0.0537], ["O", 0.6612, 0.5109, 0.7986], ["O", 0.2575, 0.0401, 0.8365]]}, "run_times": ["r²SCAN and HSE06 on the channel in our DFT code, 2 runs (3 to 12 atoms): 8 to 30 s each on 16 vCPUs (AMD EPYC, Intel Xeon).", "melt, quench and vibrations of the glass with PET-MAD, 6 runs (112 atoms): 2,034 to 2,403 s each on 4 vCPUs (AMD EPYC).", "r²SCAN relaxation of the glass in our DFT code, 6 runs (112 atoms): 150 to 847 s each on 16 vCPUs (AMD EPYC, Intel Xeon).", "levels of the glass in our DFT code, once with HSE06 and twice with dielectric-dependent PBE0, 6 runs (112 atoms): 226 to 433 s each on 16 vCPUs (AMD EPYC).", "melt and quench of the film with PET-MAD, 16 runs (138 atoms): 1,962 to 2,757 s each on 4 vCPUs (AMD EPYC).", "relaxation of the sheet on the film with PET-MAD and D3, 16 runs (174 atoms): 314 to 803 s each on 4 vCPUs (AMD EPYC, Intel Xeon).", "r²SCAN+rVV10 relaxation of the stack in our DFT code, 16 runs (174 atoms): 73 to 427 s each on 16 vCPUs (AMD EPYC, Intel Xeon)."]}